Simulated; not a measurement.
{"formula": "BeCdSi2As4", "space_group": "I-4", "property": "lattice thermal conductivity", "of": {"temperature_K": 600}, "method": {"name": "the phonons' Boltzmann equation with three-phonon, four-phonon and isotope scattering, and wave-like tunnelling between branches, on forces from r²SCAN", "program": "The DFT code, phono3py 4.13 and FourPhonon 1.3, with our own scripts for the force constants", "known_error": "In our test of r²SCAN near 300 K on 44 crystals that are bonded in three dimensions, it lay typically 13% above single crystals' measured values and 50% above polycrystals', and one in ten was off by a factor of 2."}, "notes": ["Be and Cd are ordered here on sites with like surroundings, over which a real sample may mix them at random. The conductivity is the ordered model's. Scattering by disorder is left out, so the disordered alloy's may be several times lower, above all where it mixes unlike masses.", "The conductivity is a mean over directions, for the perfect lattice as it is at 0 K, whether or not that survives to this temperature.", "The force constants were fitted to the forces in 178 randomly displaced supercells, with Born charges found by perturbation theory with r²SCAN.", "The strongest bonds set the cubic forces' share, which says little of a loosely held atom.", "The carriers' medians are weighted by the heat that each mode carries, and that of the free path needn't be the product of the other two. These medians follow whichever modes still carry the heat, so more scattering can raise them.", "Branches are counted from the lowest at each wavevector.", "The phonons' mesh has 1,210 wavevectors, and a listed mode's share of the heat is that of all its equivalent wavevectors together. The modes nearest Γ also stand for the longer waves that the mesh misses, so their shares, and those of the lowest frequencies, depend on the mesh. The four-phonon rates are sampled at random, so the lifetime and share of a mode that is scattered mostly that way can be far off.", "Tunnelling between branches is in the conductivity, and is left out of the shares of the heat and of the medians.", "The grains' walls are taken to scatter every phonon. The values by axis within one grain have the bulk crystal's tunnelling.", "Wavevectors q are in the reciprocal axes of the conventional cell.", "The remaining notes are on the crystal's structure and ground state.", "The gap in r²SCAN is typically 20 to 30% too narrow, by our tests."], "values": {"conductivity_W_per_m_K": 7.2, "conductivity_by_axis_W_per_m_K": {"a": 7.7, "b": 7.7, "c": 6.2}, "isotopically_pure_conductivity_W_per_m_K": 7.3, "conductivity_in_100_nm_grains_W_per_m_K": 3.6, "conductivity_by_axis_within_one_100_nm_grain_W_per_m_K": {"a": 4.0, "b": 4.0, "c": 2.9}, "frequency_below_which_heat_is_carried_in_100_nm_grains_cm-1": {"50%": 62, "90%": 156}, "percent_of_heat_by_the_lowest_three_branches_in_100_nm_grains": 58, "lattice_thermal_diffusivity_mm2_per_s": 3.9, "isochoric_heat_capacity_MJ_per_m3_K": 1.87, "heat_carriers": {"median_free_path_nm": 120, "median_speed_km_per_s": 2.5, "median_lifetime_ps": 43, "percent_of_heat_capacity_that_carries_half_the_heat": 0.56}, "frequency_below_which_heat_is_carried_cm-1": {"50%": 42, "90%": 124}, "percent_of_heat_by_frequency_cm-1": {"0 to 20": 12, "20 to 40": 32, "40 to 60": 27, "60 to 80": 7, "80 to 100": 6, "100 to 120": 6, "120 to 140": 4, "140 to 160": 2, "over 160": 5}, "percent_of_heat_by_branch": {"1": 31, "2": 25, "3": 21, "4": 4, "5": 4, "6": 4, "7 to 24": 11}, "modes_that_carry_the_most_heat": [{"branch": 3, "at": "q = (1/11, 0, 0)", "equivalent_wavevectors": 4, "frequency_cm-1": 27, "speed_km_per_s": 5.0, "lifetime_ps": 140, "percent_of_heat": 6.6}, {"branch": 1, "at": "q = (1/11, 0, 1/5)", "equivalent_wavevectors": 8, "frequency_cm-1": 21, "speed_km_per_s": 2.5, "lifetime_ps": 220, "percent_of_heat": 4.9}, {"branch": 3, "at": "q = (1/11, 0, 1/5)", "equivalent_wavevectors": 8, "frequency_cm-1": 43, "speed_km_per_s": 4.8, "lifetime_ps": 45, "percent_of_heat": 3.8}, {"branch": 1, "at": "q = (1/11, 1/11, 0)", "equivalent_wavevectors": 4, "frequency_cm-1": 20, "speed_km_per_s": 2.5, "lifetime_ps": 310, "percent_of_heat": 3.4}, {"branch": 2, "at": "q = (1/11, 0, 0)", "equivalent_wavevectors": 4, "frequency_cm-1": 19, "speed_km_per_s": 3.4, "lifetime_ps": 140, "percent_of_heat": 3.2}, {"branch": 3, "at": "q = (0, 0, 1/5)", "equivalent_wavevectors": 2, "frequency_cm-1": 30, "speed_km_per_s": 4.8, "lifetime_ps": 95, "percent_of_heat": 2.5}, {"branch": 1, "at": "q = (1/11, 0, 0)", "equivalent_wavevectors": 4, "frequency_cm-1": 18, "speed_km_per_s": 3.3, "lifetime_ps": 110, "percent_of_heat": 2.3}, {"branch": 3, "at": "q = (1/11, 1/11, 0)", "equivalent_wavevectors": 4, "frequency_cm-1": 41, "speed_km_per_s": 5.0, "lifetime_ps": 47, "percent_of_heat": 2.0}], "heat_capacity_weighted_anharmonic_linewidth_percent_of_frequency": 1.3, "cubic_forces_at_classical_thermal_displacements_percent_of_harmonic": 22, "four_phonon_percent_of_heat_carrying_phonons_scattering": 17, "tunnelling_percent_of_conductivity": 1}, "structure": {"cell": {"a": 5.594, "c": 10.926}, "sites": [["Be", "2a", 0, 0, 0], ["Cd", "2c", 0, 0.5, 0.25], ["Si", "2b", 0, 0, 0.5], ["Si", "2d", 0, 0.5, 0.75], ["As", "8g", 0.2263, 0.262, 0.8851]], "relaxed_in": "r²SCAN", "starting_structure": "a calculated one from the Open Quantum Materials Database"}, "ground_state": {"method": "r²SCAN", "program": "dft", "energy_above_hull_meV_per_atom": 44, "magnetic_order": "none"}, "notes_on_the_results": {"notes": ["The conductivity would be 22% higher without four-phonon scattering, and 1% lower in the relaxation-time approximation.", "Our own correction for the longest sound waves, which phono3py's mesh samples poorly, gives 15% of the conductivity.", "By the fitted force constants, the lowest optical mode at Γ is 78 cm⁻¹, moving the atoms mostly perpendicular to c, with 53% of its kinetic energy on As and 39% on Cd; and the lowest mode of the waves that double the cell, at q = (1/2, 1/2, 0), is 55 cm⁻¹, moving the atoms mostly perpendicular to c, with 58% of its kinetic energy on Cd and 38% on As.", "A separate calculation of its harmonic spectrum, by frozen waves, found no imaginary mode at its own wavevectors."]}, "run_times": {"this_property": ["Drawing of randomly displaced supercells: 1 s on 4 vCPUs (Intel Xeon).", "r²SCAN single point, 68 runs: from 8 s (40 atoms, 2×2×2 k-mesh) to 37 s (40 atoms, 12 k-points) on 16 vCPUs, summing to 17 min.", "r²SCAN single point, 114 runs: from 15 s (24 atoms, 12 k-points) to 41 s (32 atoms, 12 k-points) on 4 vCPUs (AMD EPYC), summing to 51 min.", "r²SCAN DFPT permittivity and Born charges with their ground state (8 atoms, 5×5×5 k-mesh, further k-points of its own for the field's response): 16 s on 16 vCPUs (AMD EPYC).", "phono3py and FourPhonon, phonon Boltzmann transport with three-phonon scattering and randomly sampled four-phonon processes, after a fit of force constants to given forces (8 atoms, 1,210 three-phonon q-points): 3.3 min on 16 vCPUs (AMD EPYC).", "Together these used 8.9 vCPU-hours."]}}